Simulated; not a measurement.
{"formula": "C20H10F8N2", "space_group": "P2_1", "property": "Bader charges", "method": {"name": "r²SCAN+rVV10, with Bader's analysis of the density", "program": "our DFT code", "known_error": "In our tests on over 100 crystals, our DFT code's and VASP's mean charges of an element differed by 0.01 e in the median, and by about 0.3 e at most, in perchlorates, where our DFT code's match a calculation with all the electrons."}, "notes": ["Sites are numbered by element in the order of the structure's list, and are given only where an element's atoms differ by 0.05 e or more.", "A Bader charge is not an oxidation state: in a salt it's usually smaller, and in an alloy it also counts how the atoms share the space.", "Our own script averages the atoms' charges, and gives any maximum of the density on a bond between two like atoms of a non-metal or metalloid to those atoms.", "The remaining notes are on the crystal's structure and ground state.", "In a crystal of molecules, the gap in r²SCAN+rVV10 was typically 35 to 45% narrower than by G₀W₀ in our tests."], "values": {"mean_charges_e": {"C": 0.29, "H": 0.2, "N": -1.21, "F": -0.67}, "charges_of_unlike_sites_e": {"C1": 0.59, "C2": 0.64, "C3": 0.09, "C4": 0.09, "C5": 0.66, "C6": 0.65, "C7": 0.62, "C8": 0.65, "C9": 0.63, "C10": 0.65, "C11": -0.04, "C12": -0.04, "C13": 0.38, "C14": -0.04, "C15": -0.04, "C16": -0.05, "C17": -0.02, "C18": -0.02, "C19": 0.41, "C20": -0.04, "H1": 0.42, "H2": 0.44, "H3": 0.03, "H4": 0.07, "H5": 0.05, "H6": 0.04, "H7": 0.06, "H8": 0.06, "H9": 0.43, "H10": 0.41}, "mean_basin_volumes_Å3": {"C": 9.0, "H": 5.6, "N": 14.9, "F": 15.1}}, "structure": {"cell": {"a": 7.15, "b": 8.44, "c": 13.045, "beta": 95.65}, "sites": [["C", "2a", 0.0112, 0, 0.1739], ["C", "2a", 0.0129, 0.3396, 0.3556], ["C", "2a", 0.0226, 0.6519, 0.7876], ["C", "2a", 0.0414, 0.1859, 0.3179], ["C", "2a", 0.0721, 0.9549, 0.7065], ["C", "2a", 0.0978, 0.8845, 0.2349], ["C", "2a", 0.1116, 0.7731, 0.8487], ["C", "2a", 0.1308, 0.0641, 0.3783], ["C", "2a", 0.1335, 0.9215, 0.8094], ["C", "2a", 0.1547, 0.9159, 0.3387], ["C", "2a", 0.3635, 0.418, 0.6488], ["C", "2a", 0.3681, 0.4232, 0.1889], ["C", "2a", 0.3819, 0.2709, 0.1508], ["C", "2a", 0.386, 0.5694, 0.6134], ["C", "2a", 0.4116, 0.3811, 0.7527], ["C", "2a", 0.4341, 0.4601, 0.2909], ["C", "2a", 0.4646, 0.6887, 0.6807], ["C", "2a", 0.4767, 0.1508, 0.2137], ["C", "2a", 0.4871, 0.4943, 0.822], ["C", "2a", 0.4877, 0.8447, 0.6442], ["H", "2a", 0.2058, 0.3195, 0.0241], ["H", "2a", 0.2521, 0.127, 0.0397], ["H", "2a", 0.2973, 0.5131, 0.1396], ["H", "2a", 0.3053, 0.3263, 0.597], ["H", "2a", 0.3442, 0.5998, 0.5337], ["H", "2a", 0.3863, 0.2628, 0.7809], ["H", "2a", 0.4179, 0.5799, 0.3188], ["H", "2a", 0.4421, 0.8713, 0.5643], ["H", "2a", 0.4773, 0.3461, 0.9439], ["H", "2a", 0.4905, 0.0348, 0.0232], ["N", "2a", 0.3023, 0.2383, 0.0508], ["N", "2a", 0.4676, 0.9511, 0.0759], ["F", "2a", 0.0371, 0.4657, 0.9258], ["F", "2a", 0.0684, 0.3768, 0.4532], ["F", "2a", 0.0985, 0.0997, 0.6708], ["F", "2a", 0.1308, 0.7427, 0.1961], ["F", "2a", 0.1766, 0.7455, 0.9467], ["F", "2a", 0.1952, 0.0906, 0.476], ["F", "2a", 0.2144, 0.0368, 0.868], ["F", "2a", 0.2352, 0.8012, 0.3974]], "relaxed_in": "r²SCAN+rVV10", "starting_structure": "a measured one from the Crystallography Open Database"}, "ground_state": {"method": "r²SCAN+rVV10", "program": "our DFT code", "energy_above_hull_meV_per_atom": 333, "magnetic_order": "none"}, "notes_on_the_results": {"notes": ["The remaining notes are on the crystal's structure and ground state.", "Its volume ends 6% smaller than in the measured structure from which it began. The calculation leaves out thermal and zero-point expansion."]}, "run_times": {"this_property": ["Our DFT code, r²SCAN+rVV10 single point with Bader charges (80 atoms, 48 k-points): 85 s on 16 vCPUs (Intel Xeon)."]}}